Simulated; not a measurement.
{"formula": "MgTiCuIn", "space_group": "P4mm", "property": "Bader charges", "method": {"name": "r²SCAN, with Bader's analysis of the density", "program": "our DFT code", "known_error": "In our tests on over 100 crystals, our DFT code's and VASP's mean charges of an element differed by 0.01 e in the median, and by about 0.3 e at most, in perchlorates, where our DFT code's match a calculation with all the electrons."}, "notes": ["A Bader charge is not an oxidation state: in a salt it's usually smaller, and in an alloy it also counts how the atoms share the space.", "Our own script averages the atoms' charges, and gives any maximum of the density on a bond between two like atoms of a non-metal or metalloid to those atoms.", "Electrons between the atoms, as in an electride, count as an atom's unless the density has a maximum there.", "The remaining notes are on the crystal's structure and ground state.", "r²SCAN can give a metal moments that are too large, or that the real one lacks, and can choose the wrong order."], "caution": "The crystal's structure or ground state is in some doubt; see the notes after the results.", "values": {"mean_charges_e": {"Mg": 1.52, "Ti": 1.1, "Cu": -1.61, "In": -1.01}, "mean_basin_volumes_Å3": {"Mg": 6.5, "Ti": 12.5, "Cu": 22.7, "In": 28.8}}, "structure": {"cell": {"a": 3.05, "c": 7.575}, "sites": [["Mg", "1a", 0, 0, 0], ["Ti", "1a", 0, 0, 0.4157], ["Cu", "1b", 0.5, 0.5, 0.2138], ["In", "1b", 0.5, 0.5, 0.6974]], "relaxed_in": "r²SCAN", "starting_structure": "a calculated one from the Alexandria database"}, "ground_state": {"method": "r²SCAN", "program": "our DFT code", "energy_above_hull_meV_per_atom": 42, "magnetic_order": "ferromagnetic", "kind_of_order_is_decided_in_this_method": false}, "notes_on_the_results": {"notes": ["The remaining notes are on the crystal's structure and ground state.", "The magnetic order is undecided, since the lowest states are too close to rank with confidence."]}, "run_times": {"this_property": ["Our DFT code, r²SCAN single point with Bader charges (4 atoms, 3,072 k-points, spin-polarised): 1.9 min on 4 vCPUs (AMD EPYC)."]}}